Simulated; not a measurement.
{"formula": "Zr2Al3C4", "space_group": "P6_3/mmc", "property": "optical response and colour of a metal", "method": {"name": "r²SCAN", "program": "dft", "known_error": "In our tests on 21 metals, its reflectance near 633 nm missed the measured one by 4 percentage points in the median, but by 19 to 28 in copper, TiN and AuAl₂, and in an earlier test by 38 in VN."}, "notes": ["The spectrum is that of independent particles, without local fields or spin–orbit coupling. The free electrons' damping isn't calculated, but taken as 0.1 eV. The transitions between bands are smeared by 0.1 eV, and their lifetimes, which would smooth peaks and dips, are left out.", "A reflectance is a flat surface's at normal incidence, and the colour is that of its mirror reflection in daylight. They and ε are means over polarisations. The film is free-standing and has that mean ε, and the sunlight is AM1.5G. The sphere is far smaller than the wavelength, and a value for a range is a mean over photon energy. The dip is the lowest clear local minimum from 390 to 750 nm, and its place is only rough.", "The lowest plasmon is taken as the first energy at which ε₁ rises through zero with an ε₂ under 2, or under 5 if that zero is sharp. The strongest peak of energy loss can lie far higher."], "values": {"unscreened_plasma_energy_of_free_electrons_eV": 3.8, "least_unscreened_plasma_energy_over_polarisations_eV": 0.71, "polarisation_of_plasmon_and_onset": "across c", "lowest_plasmon_eV": 1.3, "interband_onset_eV": 1.42, "width_of_clear_window_above_plasmon_eV": 0.13, "reflectance_percent": {"450 nm": 30, "550 nm": 33, "633 nm": 36, "650 nm": 37}, "permittivity_at_633_nm": {"ε1": 8.8, "ε2": 7.1}, "dip_in_reflectance": {"wavelength_nm": 420, "reflectance_percent": 24}, "interband_ε2": {"0.5 eV": 0.0, "0.75 eV": 0.01, "1 eV": 0.06, "1.25 eV": 0.59, "1.5 eV": 3.0, "2 eV": 6.4, "3 eV": 4.5, "5 eV": 11}, "colour_CIELAB": {"L*": 65, "a*": -6, "b*": 5, "C*": 8}, "sunlight_absorbed_by_an_opaque_piece_percent": 59, "daylight_through_a_10_nm_film_percent": 40, "width_of_hyperbolic_range_eV": 0.95, "absorption_of_a_small_sphere_in_water_um2_per_um3": {"400 to 700 nm": 13, "700 to 1350 nm": 11}, "mean_interband_ε2_from_800_to_2500_nm": 0.66}, "structure": {"cell": {"a": 3.349, "c": 22.228}, "sites": [["Zr", "4f", "1/3", "2/3", 0.5587], ["Al", "2c", "1/3", "2/3", 0.25], ["Al", "4e", 0, 0, 0.1597], ["C", "2a", 0, 0, 0], ["C", "2b", 0, 0, 0.25], ["C", "4f", "1/3", "2/3", 0.1289]], "relaxed_in": "r²SCAN", "starting_structure": "a calculated one from the Materials Project"}, "ground_state": {"method": "r²SCAN", "program": "dft", "energy_above_hull_meV_per_atom": 0, "magnetic_order": "none"}, "notes_on_the_results": {"notes": ["The free electrons' plasma energy is 3.80 eV (4.6 across c and 0.7 along c). The plasmon is given for light polarised across c, where the crystal conducts best. With the transitions between bands, the lowest plasmon lies at 1.30 eV, where that polarisation's ε₁ rises through zero and ε₂, with the free electrons' part, is 1.3. By axis, the lowest plasmons are: 1.30 eV across c and none under 8 eV (a zero at 0.16 eV is too damped) along c.", "Up to 8 eV, the mean ε₂ of the transitions between bands has local peaks of 15 at 2.4 eV, 12 at 5.1 eV and 11 at 6.4 eV. For light polarised across c, the ε₂ of the transitions between bands first reaches 1 at 1.42 eV. It stays under 1 from the plasmon up to 1.42 eV, which is a clear window of 0.13 eV.", "At 633 nm, depending on the polarisation, it reflects 33% across c and 42% along c, a contrast of 9 points.", "Between 0.5 and 5 eV, a small sphere of it in water absorbs with its most prominent peak at 1.18 eV, where its cross-section for each volume is 58 μm² per μm³ and ε is −3.4 + 1.4i for the polarisation that absorbs most. The sphere's plasmon needs ε₁ near −3.5 and a small ε₂.", "From 0.3 eV, the lowest energy that is looked at, to 1.25 eV the crystal is hyperbolic: ε₁ is negative for one polarisation and positive for another, and in both larger in size than ε₂. The loss matters least at 0.79 eV, where ε is −23 + 4.3i across c and 15 + 0.10i along c. Its upper end is set by the negative ε₁, and just beyond it ε is −1.0 + 1.3i across c."]}, "run_times": {"this_property": ["r²SCAN single point with independent-particle optics (18 atoms, 338 k-points, 90 empty bands): 6.8 min on 4 vCPUs (AMD EPYC)."]}}